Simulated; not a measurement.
{"formula": "NiGaAlO4", "space_group": "Imma", "property": "band gap", "method": {"name": "HSE06, without phonons or spin–orbit coupling", "program": "dft", "known_error": "In our tests on 44 magnetic insulators of 3d metals, HSE06 missed the measured gap, mostly an edge of absorption, by 0.7 eV on average, and was usually too wide."}, "notes": ["Whether the gap is direct is judged in the zone of the magnetic cell, which is twice as large as the crystal's primitive cell and folds its bands.", "Excitations within a partly filled d shell can absorb light far below this gap.", "The remaining notes are on the crystal's structure and ground state.", "r²SCAN+U can choose the wrong magnetic order, or give one to a crystal that really has none."], "values": {"band_gap_eV": 3.8, "gap_type": "direct", "least_direct_gap_eV": 3.8, "sizes_of_the_largest_moments_within_atomic_spheres_μB": {"Ni": 1.69}}, "structure": {"cell": {"a": 5.703, "b": 5.795, "c": 8.182}, "sites": [["Ni", "4c", 0.25, 0.25, 0.25], ["Ga", "4e", 0, 0.25, 0.6332], ["Al", "4a", 0, 0, 0], ["O", "8h", 0, 0.0043, 0.23], ["O", "8i", 0.2283, 0.25, 0.9989]], "relaxed_in": "r²SCAN+U (U = 2.4 eV on Ni)", "starting_structure": "a calculated one, made by putting other elements into a structure from the Materials Project or the Crystallography Open Database and relaxing it with the learned potential PET-OMat"}, "ground_state": {"method": "r²SCAN+U", "program": "dft", "energy_above_hull_meV_per_atom": 0, "band_gap_eV": 2.73, "magnetic_order": "antiferromagnetic"}, "run_times": {"this_property": ["HSE06 single point with band energies (28 atoms, 36 k-points, bands at 4 k-points, spin-polarised): 72 s on 16 vCPUs (AMD EPYC)."]}}